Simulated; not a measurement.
{"formula": "CeP2", "space_group": "Cc", "property": "effective masses", "method": {"name": "r²SCAN without spin–orbit coupling or phonons, as the bare bands' conductivity masses, averaged over each edge's carriers at 300 K", "program": "The DFT code and BoltzTraP2 26.3.1", "known_error": "Our tests don't cover masses that fail their checks, or that are from a gap under 0.1 eV."}, "notes": ["Carrier masses, by BoltzTraP2 on the DFT code's bands in r²SCAN without spin–orbit coupling, whose gap is 0.09 eV. They are averaged over the carriers in all of a band edge's valleys at 300 K, with one relaxation time. Below, k is in the reciprocal axes of the conventional cell. The figures in these notes are only a guide, and aren't given as values.", "The remaining notes are on the crystal's structure and ground state.", "r²SCAN leaves the 4f electron of trivalent Ce at the Fermi level, which can make an insulator a metal. A partly filled 4f shell has several states in r²SCAN, and a calculation can end in one that is up to 0.1 eV per atom above the lowest.", "In our tests on intermetallic compounds and pnictides of trivalent Ce, HSE06 closed so narrow a gap in about half, and widened it in most others. So the gap in r²SCAN can be too wide as well as too narrow, and the crystal may be a metal.", "r²SCAN can choose the wrong magnetic order, or give one to a crystal that really has none."], "caution": "Some of these results are doubtful; see the notes after them.", "values": {"electron_mass_mₑ": null, "hole_mass_mₑ": null}, "structure": {"cell": {"a": 12.41, "b": 13.841, "c": 8.743, "beta": 134.76}, "sites": [["Ce", "4a", 0, 0.0417, 0], ["Ce", "4a", 0.0724, 0.2731, 0.2998], ["Ce", "4a", 0.2776, 0.3084, 0.9049], ["Ce", "4a", 0.395, 0.0388, 0.1986], ["P", "4a", 0.0985, 0.1216, 0.7922], ["P", "4a", 0.1897, 0.3715, 0.1393], ["P", "4a", 0.2095, 0.4667, 0.3726], ["P", "4a", 0.2162, 0.1277, 0.6858], ["P", "4a", 0.2906, 0.1301, 0.3876], ["P", "4a", 0.3624, 0.255, 0.3196], ["P", "4a", 0.3639, 0.3841, 0.6738], ["P", "4a", 0.4633, 0.1323, 0.9738]], "relaxed_in": "r²SCAN", "starting_structure": "a calculated one from the Materials Project"}, "ground_state": {"method": "r²SCAN", "program": "dft", "energy_above_hull_meV_per_atom": 0, "magnetic_order": "ferromagnetic", "kind_of_order_is_decided_in_this_method": false}, "notes_on_the_results": {"notes": ["Electrons, whose edge lies at the zone-boundary point k = (0, 1, 0): 0.93 mₑ at 5° from the normal to the ab plane, 1.10 at 5° from a and 1.46 along b, with a harmonic mean of 1.12. Their density-of-states mass, that of one band with both spins which would hold as many carriers as all their valleys do, is 0.90 mₑ. At the edge's own wavevector, the next band of its spin lies 0.28 eV higher. Among the states within 0.1 eV of the edge, that vertical distance falls to about 0.07 eV. The other spin's edge lies about 0.02 eV higher.", "Holes, whose edge lies at the zone-boundary point k = (0.5, 0.5, −0.5): 8.88 mₑ at 5° from c, 19.6 at 5° from the normal to the bc plane and 29.7 along b, with a harmonic mean of 15.2. Their density-of-states mass, that of one band with both spins which would hold as many carriers as all their valleys do, is 8.53 mₑ. At the edge's own wavevector, the next band of its spin lies 0.08 eV lower. Among the states within 0.1 eV of the edge, that vertical distance falls to zero. The other spin's edge lies about 0.73 eV lower.", "With a gap under 0.1 eV the masses are unsure, since a slight error in the levels could close it, or change a light mass greatly.", "The remaining notes are on the crystal's structure and ground state.", "The magnetic order is undecided, since the lowest states are too close to rank with confidence."]}, "run_times": {"this_property": ["r²SCAN single point with band energies, 5 runs (24 atoms, 180 k-points, spin-polarised): from 32 min to 36 min (both of those: bands at 320 k-points) on 16 vCPUs (AMD EPYC), summing to 2.8 h.", "BoltzTraP2, band interpolation and Boltzmann transport (24 atoms, 16 bands, 521 irreducible k-points): 6 s on 4 vCPUs (Intel Xeon).", "Together these used 45 vCPU-hours."]}}